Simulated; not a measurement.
{"formula": "YMgZn2Ga2", "space_group": "P-3m1", "property": "relaxed structure and formation energy", "method": {"name": "r²SCAN", "program": "dft", "known_error": "On alloys and other crystals with few anions or none in our tests, it missed measured formation enthalpies by 0.05 eV per atom and volumes by 1.5% on average. Its competing phases and elements may have used one too. Put on one zero, their energies agreed within 0.13 meV per atom in nine of ten, but about one magnetic run in fifty ended in another state."}, "notes": ["A learned potential took the relaxation's first steps, and DFT finished it. No distortion of lower symmetry was looked for, except any that an order of spins or orbitals brings, so the crystal may be unstable against one.", "The hull is built from a list of measured and predicted phases of these elements, in the same method. Most of those were relaxed by a learned potential and then loosely by DFT, which in a few left the potential's cell as it was.", "In our tests the cohesive energies of 22 transition metals missed by 0.4 eV per atom on average, and a compound carries its elements' errors in proportion.", "The states at the Fermi level are averaged over about 0.1 eV.", "Our list of phases has no other structure of this formula, so none was compared."], "values": {"formation_energy_eV_per_atom": -0.454, "energy_above_hull_meV_per_atom": 15, "cohesive_energy_eV_per_atom": 2.86, "band_gap_eV": 0.0, "states_at_fermi_level_per_eV_per_atom": 0.27, "unenhanced_sommerfeld_coefficient_mJ_per_K2_per_mol_of_atoms": 0.63, "density_g_per_cm3": 5.77, "volume_Å3_per_atom": 18.39, "magnetic_order": "none", "dimensions_of_bonding": 3, "is_polar": false, "nearest_neighbours_Å": {"Zn–Ga": 2.49, "Mg–Zn": 2.92, "Y–Ga": 3.05}, "neighbours": {"Y": "6 Ga at 3.05 Å, 6 Zn at 3.13 Å and 2 Mg at 3.43 Å", "Mg": "6 Zn at 2.92 Å, 6 Ga at 2.99 Å and 2 Y at 3.43 Å", "Zn": "4 Ga (3 at 2.49 and 1 at 3.19 Å), 3 Mg at 2.92 Å and 3 Y at 3.13 Å", "Ga": "4 Zn (3 at 2.49 and 1 at 3.19 Å), 3 Mg at 2.99 Å and 3 Y at 3.05 Å"}, "shortest_distances_of_other_pairs_Å": {"Zn–Zn": 3.95}, "lowest_mixture_of_other_formulas": [{"formula": "YGa2", "space_group": "P6/mmm", "share_of_atoms": 0.5, "formation_energy_eV_per_atom": -0.773, "structure_is_from": "the Materials Project"}, {"formula": "MgZn2", "space_group": "P6_3/mmc", "share_of_atoms": 0.5, "formation_energy_eV_per_atom": -0.165, "structure_is_from": "the Materials Project"}], "energy_above_that_mixture_meV_per_atom": 15}, "structure": {"cell": {"a": 4.311, "c": 6.855}, "sites": [["Y", "1a", 0, 0, 0], ["Mg", "1b", 0, 0, 0.5], ["Zn", "2d", "1/3", "2/3", 0.2764], ["Ga", "2d", "1/3", "2/3", 0.7423]], "relaxed_in": "r²SCAN", "before_relaxation": {"source": "a calculated one from the Alexandria database", "space_group": "P-3m1", "cell": {"a": 4.371, "c": 6.839}, "sites": [["Y", "1a", 0, 0, 0], ["Mg", "1b", 0, 0, 0.5], ["Zn", "2d", "1/3", "2/3", 0.2731], ["Ga", "2d", "1/3", "2/3", 0.7469]]}}, "notes_on_the_results": {"notes": ["The formation energy is relative to hcp Y (ferromagnetic in r²SCAN, unlike the real metal; the moments lower it by about 40 meV per atom), hcp Mg, hcp Zn and α-Ga.", "No lower state came from starting with parallel or opposed spins."]}, "run_times": {"relaxation_and_ground_state": ["The learned potential PET-MAD, first guess at the structure, which DFT may not use (6 atoms): 19 s on 4 vCPUs (AMD EPYC).", "r²SCAN single point, 9 runs: from 7 s (6 atoms, 320 k-points, light settings) to 15 s (12 atoms, 192 k-points, spin-polarised, light settings) on 4 vCPUs (AMD EPYC), summing to 98 s.", "r²SCAN single point, 2 runs (12 atoms, spin-polarised, light settings): 10 s (160 k-points) and 13 s (256 k-points) on 16 vCPUs (AMD EPYC).", "r²SCAN relaxation (6 atoms, 450 k-points, 6 steps): 19 s on 4 vCPUs (AMD EPYC).", "r²SCAN single point with band energies (6 atoms, 450 k-points, bands at 254 k-points): 21 s on 4 vCPUs (AMD EPYC).", "Together these used 17 vCPU-minutes."]}}